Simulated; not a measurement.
{"formula": "KMgP3O9", "space_group": "P-6c2", "property": "point defect", "of": {"defect": "Mg on K's site"}, "method": {"name": "HSE06 supercell at one k-point, with the atoms held where r²SCAN left them after a search in PBEsol, and corrected for its size", "program": "VASP 6.6.1, with our DFT code for the band gap and the permittivities, and pydefect 0.10.1 for the correction"}, "notes": ["Charges from +1 to −1 were calculated, in a supercell of 84 atoms whose images lie 9.8 Å apart. There, at one mean-value k-point, away from Γ, VASP relaxed ten defect structures with PBEsol, and then, with r²SCAN, the best at each charge that the defect held. A relaxation stops, often at its first step in the second functional, once it is predicted to gain under 4 meV more in the first or 8 meV in the second, and that gain is counted. One that runs out of steps may have up to 50 meV left. The size correction (after Kumagai and Oba) uses a static permittivity of 4.9 to 5.3 by axis.", "Only the nearest neighbours are listed, so longer bonds may be left out.", "The remaining notes are on the crystal's structure and ground state.", "A real form can lie above another if it is made at high pressure or temperature. DFT can also misrank two forms, as r²SCAN puts rutile above anatase, and hcp Co above bcc.", "The gap in r²SCAN is typically 20 to 30% too narrow, by our tests."], "caution": "Some of these results are doubtful; see the notes after them.", "structure": {"cell": {"a": 6.623, "c": 9.822}, "sites": [["K", "2a", 0, 0, 0], ["Mg", "2c", "1/3", "2/3", 0], ["P", "6k", 0.4416, 0.049, 0.25], ["O", "6k", 0.4275, 0.2839, 0.25], ["O", "12l", 0.0741, 0.4115, 0.12]], "relaxed_in": "r²SCAN", "starting_structure": "a measured one from the Crystallography Open Database"}, "values": {"host_band_gap_eV": 7.01, "stable_charges": [1, 0, -1], "transition_levels": [{"charges": "+1/0", "above_valence_band_eV": 5.65, "below_conduction_band_eV": 1.36}, {"charges": "0/-1", "above_valence_band_eV": 6.15, "below_conduction_band_eV": 0.87}]}, "ground_state": {"method": "r²SCAN", "program": "our DFT code", "energy_above_hull_meV_per_atom": 6, "magnetic_order": "none"}, "notes_on_the_results": {"notes": ["VASP then ran HSE06 on three of the defect's structures and on the perfect cell, with the atoms held. Those are the states that were stable in r²SCAN or might become so, and the hybrid hasn't tested any other charge. The valence-band top is the perfect cell's highest level, moved by r²SCAN's step from its k-point to the true top, and the gap of 7.0 eV is HSE06's by our DFT code.", "As the Fermi level rises through the gap, the defect's charge goes from +1 to 0, then −1. (+1/0) lies 5.65 eV above the valence-band top and 1.36 eV below the conduction-band bottom. (0/−1) lies 6.15 eV above the valence-band top and 0.87 eV below the conduction-band bottom.", "Counting from the valence-band top, the study from r²SCAN's energies, in the same gap, has (+1/0) at 5.74 eV; (0/−1) at 6.35 eV.", "At a charge of +1, it has 6 O at 2.23 to 2.44 Å, where K had 6 O at 2.78 Å. At a charge of 0, with one unpaired electron and 57% of the atoms' spin on one Mg, it has 3 O at 2.10 to 2.49 Å, where K had 6 O at 2.78 Å (of which 3 O are now 3.25 to 3.45 Å away), and lies 0.7 Å off the site. At a charge of −1, it has 12 O at 3.00 to 3.49 Å, where K had 12 O at 2.78 to 3.50 Å.", "In the study in r²SCAN, the last electron at a charge of −1 is bound hardly more deeply, if at all, than one that traps itself in the perfect crystal, which gains 1.30 eV with its self-interaction avoided. So it may belong or pass to the host, and that charge may not be stable. HSE06 often makes so wide a gap too narrow, by a few tenths of an eV or, in the widest, by over 2 eV, so levels may lie further from one edge or both than is given, and one just inside the true gap may be missed.", "The remaining notes are on the crystal's structure and ground state.", "The crystal lies 6 meV per atom above another structure of this formula, one from our own calculations in space group R3."], "on_the_method": {"known_error": "This sort of defect wasn't checked systematically, but donors' levels deeper than 0.1 eV were 0.3 eV from measured ones on average, and anion vacancies' 0.5 eV."}}, "run_times": {"this_property": ["Our DFT code, r²SCAN single point (28 atoms, 48 k-points): 18 s on 4 vCPUs (AMD EPYC).", "Our DFT code, HSE06 single point with band energies (28 atoms, 18 k-points, bands at 1 k-point): 48 s on 16 vCPUs (AMD EPYC).", "Our DFT code, r²SCAN single point with band energies (28 atoms, 75 k-points, bands at 4 k-points): 18 s on 4 vCPUs (AMD EPYC).", "Our DFT code, r²SCAN DFPT Γ-point phonons, permittivity and Born charges with their ground state (28 atoms, 48 k-points, further k-points of its own for the field's response): 70 s on 16 vCPUs (AMD EPYC).", "pydefect, finite-size charge corrections, 11 runs: 2 to 3 s each on 4 vCPUs (AMD EPYC), summing to 24 s.", "Its runs, timed or not, include those on the perfect crystal, and the semilocal search for the defect's structures."]}}